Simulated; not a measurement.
{"material": "amorphous Si oxynitride with 52% N", "nominal_atomic_percent": {"N": 31.9, "O": 29.45, "Si": 38.65}, "how_its_cells_were_made": "The learned potential PET-MAD-S 1.6 cooled 6 melts of about 100 atoms (starting temperature 3800 to 4500 K) at 85 to 99 K/ps, with its pressure corrected to DFT's, to 45% of their starting temperature, and then to 300 K in a few ps. VASP, in r²SCAN+rVV10 without spin, then relaxed each glass's atoms and volume at 0 K. Springs kept the hot anions from pairing. So fast a quench leaves more disorder than a real glass has, and the composition may really crystallise or unmix.", "cell": "Number 1 of 6. One cell's values scatter about the glass's.", "atoms_in_the_cell": {"N": 32, "O": 30, "Si": 39}, "structure": {"method": "A learned potential's quench, last relaxed in r²SCAN+rVV10 by our DFT code.", "cubic_cell_side_angstrom": 10.591, "positions_angstrom": {"N": [[1.42, 2.03, 4.11], [2.98, 1.2, 2.29], [3.81, 6.64, 2.51], [3.5, 0.02, 5.12], [4.29, 2.21, 10.37], [5.34, 10.55, 0.75], [6.91, 4.02, 4.67], [8.09, 1.12, 1.19], [4.94, 0.99, 7.58], [9.37, 3.7, 6.29], [5.53, 9.19, 8.83], [1.25, 8.17, 2.09], [2.15, 1.61, 8.39], [7.71, 8.97, 4.9], [8.2, 5.08, 8.5], [4.76, 6.63, 8.59], [5.7, 2.3, 2.3], [8.46, 6.15, 5.9], [3.21, 10.27, 9.63], [4.66, 4.56, 3.77], [1.76, 5.75, 3.52], [9.95, 2.58, 8.44], [6.19, 0.35, 5.04], [4.95, 8.87, 3.54], [6.83, 3.56, 0.01], [9.66, 4.93, 3.73], [9.41, 4.64, 0.46], [0.99, 10.19, 4.04], [9.0, 0.83, 4.18], [4.71, 7.93, 0.5], [7.02, 6.41, 10.46], [0.24, 5.17, 8.52]], "O": [[8.17, 3.41, 2.4], [1.23, 3.49, 10.24], [7.14, 10.08, 2.64], [2.62, 8.09, 4.48], [6.9, 7.42, 7.16], [4.96, 3.9, 8.5], [7.04, 0.7, 9.44], [10.43, 7.58, 4.17], [0.6, 0.81, 10.14], [2.8, 3.8, 2.1], [0.74, 9.75, 8.07], [0.69, 5.74, 5.93], [2.76, 5.06, 7.49], [0.35, 8.34, 10.07], [7.67, 9.09, 0.23], [9.64, 9.61, 2.33], [1.49, 7.36, 7.83], [7.31, 9.93, 7.17], [9.39, 7.69, 8.02], [4.66, 2.41, 5.05], [8.1, 1.44, 6.58], [4.6, 8.37, 6.32], [6.72, 7.48, 2.18], [6.24, 6.74, 4.59], [5.07, 5.35, 6.34], [0.06, 1.12, 6.21], [4.65, 5.09, 0.16], [9.31, 7.26, 1.2], [1.06, 6.06, 0.46], [0.3, 3.07, 2.03]], "Si": [[3.75, 1.29, 8.92], [4.57, 9.42, 10.27], [8.53, 4.57, 5.06], [1.8, 2.59, 2.54], [6.28, 0.01, 8.2], [0.31, 5.99, 4.36], [5.16, 3.65, 10.11], [0.8, 2.23, 9.31], [0.28, 8.25, 8.46], [5.57, 3.09, 3.86], [2.42, 0.59, 3.88], [8.31, 6.53, 7.59], [5.08, 7.74, 2.22], [0.36, 4.86, 10.23], [9.62, 4.08, 2.17], [8.59, 0.23, 2.63], [5.35, 7.96, 7.71], [9.53, 2.08, 6.84], [5.26, 6.52, 10.24], [1.35, 5.81, 7.39], [0.21, 8.92, 3.25], [4.48, 1.37, 1.35], [7.44, 7.43, 5.43], [0.08, 0.97, 4.58], [9.57, 4.18, 7.92], [2.35, 7.29, 3.07], [0.31, 7.48, 0.83], [3.9, 8.95, 4.93], [4.35, 5.19, 7.74], [7.88, 4.9, 10.21], [1.64, 0.05, 9.09], [7.75, 0.08, 5.72], [7.73, 7.61, 0.89], [5.71, 5.24, 4.89], [3.28, 5.08, 2.98], [7.21, 2.58, 1.41], [4.79, 0.98, 5.81], [7.06, 0.01, 0.34], [6.39, 9.63, 3.97]]}}, "density": {"method": "The volume that VASP's r²SCAN+rVV10 gave after the learned potential's quench.", "known_error": "It was 4% from the measured density (root mean square) in 45 oxide glasses and dense films.", "g_per_cm3": 2.83}, "thermal_conductivity": {"method": "Calculated by the harmonic theory of Allen and Feldman, in r²SCAN+rVV10 without spin, by our plane-wave PAW DFT code. That relaxed the cell's atoms again at its volume, to 0.003 eV/Å, and found its force constants by perturbation theory, at 500 eV and Γ. They were interpolated to 4×4×4 wavevectors, with the long-ranged forces of the Born charges. A mode's diffusivity sums its couplings to the others by the heat flux, and we gave that sum's delta function a Gaussian's standard deviation of 1.8 meV, which is four spacings of the lower half of the modes. The modes have Bose–Einstein statistics, and the structure is frozen at every temperature. Anharmonicity, the long free paths of sound waves, any electrons' heat and a film's interfaces are left out.", "known_error": "It usually reads low, and it failed its check on films. For about 55 bulk oxide glasses at room temperature, it gave a median 0.8 of the measured value, and 0.65 to 1.1 for eight in ten. About a quarter of those were measured as diffusivities, which we multiplied by our own heat capacities. For 19 oxide and nitride films the median was 0.8 too, but that range was 0.5 to 1.6, and it predicted the changes between one laboratory's films no better than assuming none. In–Zn and In–Ga–Zn oxides read 0.45 to 0.75, and no oxide of Hf or Zr could be checked. Other temperatures are nearly unchecked, and the cold values can be much lower still, as Si₃N₄'s was at 100 K.", "cautions": ["Some of these results are doubtful; see the notes after them."], "at_300_k_w_per_m_k": 1.17, "along_x_y_and_z_at_300_k_w_per_m_k": [1.12, 1.23, 1.17], "by_temperature_w_per_m_k": {"100 K": 0.448, "150 K": 0.706, "200 K": 0.905, "250 K": 1.06, "300 K": 1.17, "400 K": 1.33, "500 K": 1.43, "600 K": 1.5}, "notes_on_the_results": {"cautions": ["In this cell, halving or doubling the Gaussian changes the value at 100 K by 11%."]}}, "dielectric_response": {"method": "Perturbation theory in r²SCAN+rVV10 by our DFT code, on a shifted 2×2×2 mesh, with the ions' part from the harmonic modes at Γ. One soft mode can dominate that part in a cell.", "known_error": "These weren't themselves checked against measurements. In 356 oxide cells both constants were a median 2% above those of a method in VASP, whose static constant erred by about 25% against measured oxides. That one was 1.6 to 1.8 times too high for five of nine films with much La or Zr, and only 0.4 to 0.6 of the four highest measured constants, those of Nb₂O₅, SrTa₂O₆, LaLuO₃ and a bismuth borate.", "electronic_dielectric_constant": 3.19, "static_dielectric_constant": 6.34, "mean_born_charges_e": {"N": -2.22, "O": -1.85, "Si": 3.25}}, "run_times": ["r²SCAN+rVV10 relaxation, perturbation theory with a field and Allen–Feldman sums in our DFT code (101 atoms): 339 s on 16 vCPUs (AMD EPYC)."]}